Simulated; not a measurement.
{"formula": "Zr2MnPd", "space_group": "P4/mmm", "property": "optical response and colour of a metal", "method": {"name": "r²SCAN", "program": "dft", "known_error": "In our tests on 21 metals, its reflectance near 633 nm missed the measured one by 4 percentage points in the median, but by 19 to 28 in copper, TiN and AuAl₂, and in an earlier test by 38 in VN."}, "notes": ["The spectrum is that of independent particles, without local fields or spin–orbit coupling. The free electrons' damping isn't calculated, but taken as 0.1 eV. The transitions between bands are smeared by 0.1 eV, and their lifetimes, which would smooth peaks and dips, are left out.", "A reflectance is a flat surface's at normal incidence, and the colour is that of its mirror reflection in daylight. They and ε are means over polarisations. The film is free-standing and has that mean ε, and the sunlight is AM1.5G. The sphere is far smaller than the wavelength, and a value for a range is a mean over photon energy. The dip is the lowest clear local minimum from 390 to 750 nm, and its place is only rough.", "These are the figures of the magnetic order that is given, and can change much with that order. The plasma energy and colour can be far off if the moments are false.", "The lowest plasmon is taken as the first energy at which ε₁ rises through zero with an ε₂ under 2, or under 5 if that zero is sharp. The strongest peak of energy loss can lie far higher. Over 8 eV ε₁ often grazes zero, so the plasmon can be many eV wide, and another zero could have counted. Its energy hasn't been tested against measurement.", "The remaining notes are on the crystal's structure and ground state.", "r²SCAN can give a metal moments that are too large, or that the real one lacks, and can choose the wrong order."], "values": {"unscreened_plasma_energy_of_free_electrons_eV": 4.56, "least_unscreened_plasma_energy_over_polarisations_eV": 3.95, "polarisation_of_plasmon_and_onset": "across c", "lowest_plasmon_eV": 13.5, "interband_onset_eV": null, "reflectance_percent": {"450 nm": 48, "550 nm": 56, "633 nm": 59, "650 nm": 60}, "permittivity_at_633_nm": {"ε1": -4.9, "ε2": 20}, "dip_in_reflectance": {"wavelength_nm": 400, "reflectance_percent": 41}, "interband_ε2": {"0.5 eV": 53, "0.75 eV": 35, "1 eV": 32, "1.25 eV": 26, "1.5 eV": 27, "2 eV": 19, "3 eV": 10, "5 eV": 9.5}, "plasmonic_quality_−ε1/ε2_at_633_nm": 0.25, "colour_CIELAB": {"L*": 79, "a*": -1, "b*": 8, "C*": 8}, "sunlight_absorbed_by_an_opaque_piece_percent": 41, "daylight_through_a_10_nm_film_percent": 26, "width_of_hyperbolic_range_eV": 0.0, "absorption_of_a_small_sphere_in_water_um2_per_um3": {"400 to 700 nm": 19, "700 to 1350 nm": 5.2}, "mean_interband_ε2_from_800_to_2500_nm": 33}, "structure": {"cell": {"a": 3.159, "c": 7.464}, "sites": [["Zr", "2g", 0, 0, 0.2512], ["Mn", "1c", 0.5, 0.5, 0], ["Pd", "1d", 0.5, 0.5, 0.5]], "relaxed_in": "r²SCAN", "starting_structure": "a calculated one from the Alexandria database"}, "ground_state": {"method": "r²SCAN", "program": "dft", "energy_above_hull_meV_per_atom": 64, "magnetic_order": "ferrimagnetic"}, "notes_on_the_results": {"notes": ["The free electrons' plasma energy is 4.56 eV (4.8 across c and 3.9 along c). The plasmon is given for light polarised across c, where the crystal conducts best. That polarisation's ε₁ first rises through zero at 1.34 eV, but with an ε₂ of 29 that is too damped to count as a plasmon. The lowest zero that is sharp, or has little loss, is the plasmon at 13.50 eV.", "For light polarised across c, the ε₂ of the transitions between bands is already over 1 at 0.3 eV, the lowest energy that is looked at, so no onset is given. A clear window, in which it stays under 1 just above the plasmon, is looked for only where the plasmon lies under 5 eV.", "The absorption of a small sphere of it in water has no strong, clear peak between 0.5 and 5 eV, but rises to 55 μm² per μm³ by 5 eV. The sphere's plasmon needs ε₁ near −3.5 and a small ε₂.", "From 3.87 eV to 4.65 eV, ε₁ is negative for one polarisation and positive for another, and that is the widest of several such stretches. But to count as hyperbolic it has to be larger in size than ε₂ in both, and no such range is 0.05 eV wide. Within that stretch it comes nearest at 4.45 eV, where ε is −2.5 + 12i across c and 2.3 + 11i along c."]}, "run_times": {"this_property": ["r²SCAN single point with independent-particle optics (4 atoms, 3,600 k-points, 1,800-point k-mesh for the optics, 75 bands, k·p interpolation between the k-points, spin-polarised): 1.9 min on 4 vCPUs (AMD EPYC)."]}}